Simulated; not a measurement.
{"formula": "HI3O8", "space_group": "P2_1/c", "property": "band gap", "method": {"name": "HSE06, without phonons or spin–orbit coupling, but for the values that name the coupling", "program": "dft", "known_error": "In our tests on 150 semiconductors to which it gave 1 to 4 eV, HSE06 missed the measured gap by 0.3 eV on average, and was up to about 1 eV too narrow in ionic ones."}, "notes": ["HSE06's band edges were sought on its k-mesh, at points where the ground state's bands lie at or near their edges, and where its own levels pointed to a narrower gap. So a place that symmetry doesn't fix is usually taken from those bands, and is only rough.", "The change that spin–orbit coupling makes to the gap is from HSE06 made self-consistent with it.", "In our tests on 16 gaps under 4 eV, HSE06 with the coupling was 0.2 eV narrower than measured on average, and it can be 1 eV narrower in an ionic crystal.", "Coordinates of k are in the reciprocal axes of the conventional cell."], "values": {"band_gap_eV": 3.72, "gap_type": "indirect", "valence_top_at": "near k = (0.04, 0, 0.16)", "conduction_bottom_at": "Γ", "least_direct_gap_eV": 3.76, "least_direct_gap_at": "Γ", "band_gap_with_spin_orbit_eV": 3.66, "least_direct_gap_with_spin_orbit_eV": 3.7}, "structure": {"cell": {"a": 7.508, "b": 7.574, "c": 13.482, "beta": 123.33}, "sites": [["H", "4e", 0.2206, 0.0474, 0.1331], ["I", "4e", 0.1446, 0.7223, 0.9064], ["I", "4e", 0.2378, 0.2302, 0.8983], ["I", "4e", 0.4389, 0.0519, 0.6902], ["O", "4e", 0.0402, 0.5689, 0.4139], ["O", "4e", 0.0567, 0.7465, 0.7394], ["O", "4e", 0.166, 0.1742, 0.4949], ["O", "4e", 0.2488, 0.1155, 0.7267], ["O", "4e", 0.3078, 0.0592, 0.365], ["O", "4e", 0.3202, 0.6591, 0.1231], ["O", "4e", 0.3724, 0.0476, 0.1564], ["O", "4e", 0.4031, 0.6968, 0.4458]], "relaxed_in": "r²SCAN+rVV10", "starting_structure": "a measured one from the Crystallography Open Database"}, "ground_state": {"method": "r²SCAN+rVV10", "program": "dft", "energy_above_hull_meV_per_atom": 0, "band_gap_eV": 2.87, "band_gap_with_spin_orbit_eV": 2.81, "magnetic_order": "none"}, "notes_on_the_results": {"notes": ["At their nearest, the two edges' k-points lie 0.12 Å⁻¹ apart."]}, "run_times": {"this_property": ["HSE06 single point with band energies (48 atoms, 18 k-points, bands at 7 k-points): 25 s on 32 vCPUs (AMD EPYC).", "HSE06 single point with band energies (48 atoms, 8 k-points, bands at 1 k-point): 33 s on 16 vCPUs (AMD EPYC).", "HSE06+SOC single point with band energies (48 atoms, 8 k-points, bands at 1 k-point): 2.5 min on 32 vCPUs (AMD EPYC).", "Together these used 1.7 vCPU-hours."]}}